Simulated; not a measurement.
{"formula": "BaCu2O2", "space_group": "I4_1/amd", "property": "core-level shift in X-ray photoemission", "of": {"line": "Cu 2p", "reference": "copper, in space group 225"}, "method": {"name": "r²SCAN without spin–orbit coupling, with a core electron taken out of one atom in a supercell of 80 atoms, and the valence electrons relaxed (ΔSCF). Our own script subtracts the reference crystal's result", "program": "VASP 6.6.1, with our DFT code and pydefect 0.10.1 for a charged supercell's images", "known_error": "In our tests on 16 lines of oxides with a gap, 11 shifts were 0.4 to 1.5 eV above the measured ones, by 1.1 on average, and the others, which were Ti's and those of the narrow-gap Bi₂O₂Se, were up to 0.8 below them."}, "notes": ["The hole leaves the supercell charged. The screening part includes a correction of +0.34 eV for its periodic images, with the electrons' permittivity of 5.4 to 5.6 that our DFT code gives in r²SCAN.", "Counted from the valence band's top, as the known error's measurements of such crystals are too, a shift tells as much of that top as of the atom's charge. Counted from the Fermi level, as most spectra are, the line would lie higher by up to that top's real distance from the conduction band. The top is r²SCAN's, whose error differs between kinds of state, so a small shift between two crystals with unlike tops may be the functional's.", "A positive shift is a higher binding energy than the reference's. The initial-state part is from the level's depth in the ground state, and the screening part is positive where the hole is screened less well than in the reference. Satellites, vibrations and surfaces are left out.", "The level's depth is from the crystal's own cell, and the screening part from two runs of the supercell with the same settings, with the hole and without. There the hole's atom is a species of its own, and the others may have softer PAW files.", "The reference was calculated at its measured structure.", "The remaining notes are on the crystal's structure and ground state.", "r²SCAN puts Cu's and Ag's filled d levels too high, so such a compound's gap is typically 0.8 to 1.5 eV too narrow, and can close."], "structure": {"origin_choice": 2, "cell": {"a": 5.729, "c": 10.033}, "sites": [["Ba", "4a", 0, 0.75, 0.125], ["Cu", "8d", 0, 0, 0.5], ["O", "8e", 0, 0.25, 0.1372]], "relaxed_in": "r²SCAN", "starting_structure": "a measured one from the Crystallography Open Database"}, "values": {"binding_energy_from_the_valence_band_top_eV": 932.53, "binding_energy_shift_eV": -0.17, "initial_state_part_eV": -1.2, "screening_part_eV": 1.03, "counted_from": "the valence band's top", "reference_counted_from": "the Fermi level"}, "ground_state": {"method": "r²SCAN", "program": "our DFT code", "energy_above_hull_meV_per_atom": 0, "magnetic_order": "none"}, "run_times": {"this_property": ["Our DFT code, r²SCAN DFPT permittivity and Born charges with their ground state (10 atoms, 5×5×5 k-mesh, 5×5×5 k-mesh for the density and further k-points of its own for the field's response): 19 s on 16 vCPUs (AMD EPYC).", "pydefect, image-charge correction: 2 s on 4 vCPUs (AMD EPYC).", "Its runs, timed or not, include those on its reference."]}}